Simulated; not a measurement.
{"formula": "CeCmCl5", "space_group": "P2_1/m", "property": "effective masses", "method": {"name": "r²SCAN+U without spin–orbit coupling or phonons, as the bare bands' conductivity masses, averaged over each edge's carriers at 300 K", "program": "The DFT code and BoltzTraP2 26.3.1"}, "notes": ["A carrier's mass is the harmonic mean over directions.", "The distance to the next band is the least at one k-point, among the states within 0.1 eV of the edge.", "The moments are held in their order, which a real crystal may have lost at 300 K. Another order, even of nearly the same energy, can halve or double a heavy mass.", "Values are capped at 50 mₑ. A heavier mass is only rough, and the interpolation's noise can make it far too light.", "These masses can depend strongly on the U, and with the same U two codes differed by a quarter in one of our tests. Real carriers in such a crystal may hop as small polarons, which are left out.", "In reality an actinide's 5f bands are much changed by spin–orbit coupling and by correlation, which are left out, so the figures for any edge that is made of them are only a rough guide.", "Coordinates of k are in the reciprocal axes of the conventional cell.", "The remaining notes are on the crystal's structure and ground state.", "Nearly all the compounds of Cm from which the hull is built are copies of like elements' compounds, so a missing competing phase is likelier than usual.", "In our tests on UO₂, CeO₂ and CeF₃, the gap in r²SCAN+U was about 1 to 3 eV too narrow (against the measured gaps in Chen and Kaltsoyannis, J. Phys. Chem. C 126, 11426, 2022; Lukens et al., Chemical Science, 2023; and Itoh et al., Journal of Luminescence, 2009).", "r²SCAN+U can choose the wrong magnetic order, or give one to a crystal that really has none."], "caution": "Some of these results are doubtful; see the notes after them.", "structure": {"cell": {"a": 7.335, "b": 4.085, "c": 12.664, "beta": 91.47}, "sites": [["Ce", "2e", 0.0623, 0.25, 0.3349], ["Cm", "2e", 0.5741, 0.25, 0.8423], ["Cl", "2e", 0.1525, 0.25, 0.5675], ["Cl", "2e", 0.3182, 0.25, 0.0134], ["Cl", "2e", 0.6554, 0.25, 0.6281], ["Cl", "2e", 0.6668, 0.25, 0.2242], ["Cl", "2e", 0.9526, 0.25, 0.829]], "relaxed_in": "r²SCAN+U (U = 1 eV on Ce)", "starting_structure": "a guess, made by putting other elements into another crystal's structure, with its cell estimated from like compounds, by learned potentials and a fit to DFT's volumes"}, "values": {"electron_mass_mₑ": 16, "electron_masses_by_direction_mₑ": {"along b": 5.6, "at 28° from a": "over 50", "along [101]": "over 50"}, "electron_density_of_states_mass_mₑ": 11, "effective_density_of_conduction_states_at_300_K_per_cm3": 9.5e+20, "conduction_bottom_at": "zone-boundary point k = (0, 0, 0.5)", "distance_to_the_next_conduction_band_of_its_spin_eV": 0.04, "hole_mass_mₑ": 4.7, "hole_masses_by_direction_mₑ": {"along a": 2.3, "along b": 4.8, "normal to the ab plane": "over 50"}, "hole_density_of_states_mass_mₑ": 4.5, "effective_density_of_valence_states_at_300_K_per_cm3": 2.4e+20, "valence_top_at": "zone-boundary point k = (0.5, 0, −0.5)", "distance_to_the_next_valence_band_of_its_spin_eV": 0.94}, "ground_state": {"method": "r²SCAN+U", "program": "dft", "energy_above_hull_meV_per_atom": 10, "magnetic_order": "antiferromagnetic"}, "notes_on_the_results": {"notes": ["Electrons, whose edge lies at the zone-boundary point k = (0, 0, 0.5): 5.62 mₑ along b, 180 at 28° from a and 450 along [101], with a harmonic mean of 16.2. Their density-of-states mass, with all bands and valleys, is 11.3 mₑ. At the edge's own wavevector, the next band of its spin lies 0.06 eV higher. Among the states within 0.1 eV of the edge, that vertical distance falls to about 0.04 eV.", "Holes, whose edge lies at the zone-boundary point k = (0.5, 0, −0.5): 2.32 mₑ along a, 4.77 along b and 610 normal to the ab plane, with a harmonic mean of 4.67. Their density-of-states mass, with all bands and valleys, is 4.53 mₑ. At the edge's own wavevector, the next band of its spin lies 1.05 eV lower. Among the states within 0.1 eV of the edge, that vertical distance falls to about 0.94 eV.", "HSE06 puts the conduction bottom at Γ, so the electrons' masses may differ from these.", "The gap of these bands, 0.53 eV, is well under HSE06's, 1.34, so their edges may be other states than the real ones, or have other shapes.", "The conduction band may be cerium's 4f, which r²SCAN misplaces."], "on_the_method": {"known_error": "We have no test on magnets or on bands as narrow as its electrons' and holes', whose masses depend strongly on the functional and the U, and whose real carriers often hop as small polarons."}}, "run_times": {"this_property": ["r²SCAN+U single point with band energies, 5 runs (14 atoms, 120 k-points, spin-polarised): from 2.2 min (bands at 27 k-points) to 9.0 min (bands at 320 k-points) on 16 vCPUs, summing to 28 min.", "BoltzTraP2, band interpolation and Boltzmann transport (14 atoms, 22 bands, 288 irreducible k-points): 11 s on 4 vCPUs (AMD EPYC).", "Together these used 7.5 vCPU-hours."]}}